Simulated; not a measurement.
{"material": "amorphous SiO₂/largely crystalline HfO₂ with an oxide layer of 75% Ba and 25% Pb", "family": "dipole layers between amorphous silica and largely crystalline hafnia", "design": {"dopant": "Pb", "codopant": "Ba", "share": 75}, "added_cations_1e14_per_cm2": {"Ba": 5.44, "Pb": 1.81}, "method": "Learned potentials made this structure. NEP89 quenched the two films, and PET-MAD relaxed them, and then, with every mass set to 25 u, melted the middle of the stack at 5000 K, held it at 3200 K for 4.5 ps, cooled it to 1400 K in 9 ps and then to 100 K, and relaxed it. r²SCAN at 500 eV (PAW, Γ point, dipole correction) then relaxed it for up to 12 steps, towards 0.12 eV/Å. Atoms tagged 0 stayed where the potentials put them, and those tagged 2 moved as one body. The undoped stacks' and crystalline oxides' values were calculated beforehand in the DFT code, with the same PAW files. A threshold shift is the vacuum step of a blank, which is the same stack with a layer of HfO₂, less this stack's.", "check_against_measurements": "This method missed its check: for six elements, differences between mean shifts were 0.32 V off, where 0.25 was allowed and predicting no change gives 0.44. That supports a large change's direction, and not its size. The other quantities are unchecked. No measured shift was compared for Ba. No measured shift was compared for Pb.", "limits": "There is no silicon channel, gate metal or fixed charge, and the layer was put at the interface by hand. The potentials have no explicit long-range electrostatics. PET-MAD's energies favour large dipoles more than r²SCAN's do, so it probably exaggerates differences between layers. The slab's free faces can set its gap. The melt's height is fixed by an assumed volume for each oxide, which the added thickness mostly repeats.", "note": "This is one small glass. Its step scatters from glass to glass by 0.6 to 1.2 V, depending on the layer, so only the mean of many is a prediction. A state's shares are as the DFT code divides it among the atoms, and another division would give other shares.", "zero_of_the_shifts": "The blank only adds HfO₂ to HfO₂, which should shift nothing, yet its vacuum step lies 0.26 ± 0.05 V from that of the stack with no layer, for an unknown cause. So the zero of these shifts is unsure by about that much, and those from the blank were mostly more negative than the measured ones.", "threshold_shift_of_all_cells_V": {"mean": -1.368, "standard_error": 0.085, "cells": 128, "mean_from_the_stack_with_no_layer": -1.103}, "r2SCAN": {"vacuum_step_hafnia_less_silica_eV": 0.463, "slab_gap_eV": 3.454, "highest_filled_state_shares": {"O": 0.95, "Si": 0.0, "Hf": 0.04, "Ba": 0.01, "Pb": 0.0}, "lowest_empty_state_shares": {"O": 0.6, "Si": 0.16, "Hf": 0.01, "Ba": 0.05, "Pb": 0.18}, "threshold_shift_V": -1.74, "largest_force_left_eV_per_angstrom": 0.576, "dopants": {"Ba": {"effective_coordination_number": 5.22, "oxygen_bond_angstrom": 2.702, "share_of_its_oxygens_on_Si": 0.53, "share_of_its_oxygens_on_Hf": 0.67}, "Pb": {"effective_coordination_number": 2.49, "oxygen_bond_angstrom": 2.239, "share_of_its_oxygens_on_Si": 0.4, "share_of_its_oxygens_on_Hf": 0.6}}, "Si_O_Si_bridges": 41, "oxygens_on_one_Si": 14, "O_O_bonds": 0}, "structure_from_the_learned_potentials": {"cell_angstrom": [10.5, 10.5, 30.0], "elements": "O O O O O O Si O Si Si Si O O O O O Si Si Si O O O O O O Si Si Si O O O Si O O O O Si O O O O Si O O O O Si Si O O Si Si O O Si O O O O O Si Si Si Si O O O Si O O O Si O O Hf O O Hf Hf Hf O O O Hf O O O O Hf O O O Hf O O Hf O O O O Hf O Hf O O Hf O O O O O O Hf Hf Hf O Hf Hf O O O Hf Hf O Hf O O O Hf O Hf O O O O O O O O Hf Hf O O Hf Ba Ba Pb O O Pb Ba O O O O O Ba Ba Ba O", "tags": "0100011001001011101011011001110111101000011011110111000011000001101010102222111211211221221221212221112212222111221111111222111212112121212222111111111111111111", "positions_angstrom": [[2.609, 7.785, 8.376], [9.323, 5.92, 11.715], [5.663, 5.964, 8.593], [4.306, 8.141, 6.428], [8.296, 1.01, 6.265], [6.865, 6.959, 12.375], [9.192, 10.0, 12.077], [8.242, 5.737, 7.588], [5.286, 4.387, 8.527], [3.136, 2.69, 16.785], [10.488, 8.053, 6.542], [6.395, 3.799, 7.518], [5.334, 3.866, 10.062], [2.153, 3.563, 5.808], [8.884, 3.566, 12.894], [1.358, 9.816, 9.406], [2.252, 4.46, 11.562], [8.825, 5.439, 6.102], [1.268, 8.21, 9.208], [3.838, 4.085, 7.865], [4.35, 1.497, 9.84], [3.091, 8.485, 12.277], [0.274, 1.742, 6.098], [1.753, 1.857, 16.383], [5.509, 10.024, 13.21], [6.728, 1.001, 6.595], [0.624, 3.317, 6.342], [5.724, 9.791, 17.339], [7.67, 6.94, 9.885], [9.899, 0.321, 10.88], [6.477, 1.127, 8.223], [5.469, 0.451, 9.289], [0.878, 4.173, 12.408], [6.171, 10.317, 10.616], [5.686, 1.968, 12.019], [6.797, 8.0, 7.612], [0.698, 3.456, 9.462], [1.538, 8.068, 6.024], [9.853, 0.628, 8.292], [2.889, 5.972, 6.353], [6.051, 10.086, 6.171], [1.926, 7.432, 12.142], [1.14, 1.915, 9.733], [4.785, 4.361, 5.448], [3.412, 3.312, 11.776], [1.881, 4.443, 9.995], [4.674, 2.667, 10.959], [0.312, 0.533, 9.588], [9.567, 6.902, 5.804], [9.856, 3.784, 10.306], [6.294, 0.431, 12.178], [8.169, 7.032, 11.469], [9.976, 4.324, 5.772], [4.895, 9.647, 8.493], [7.15, 6.618, 8.405], [6.222, 2.207, 5.611], [10.149, 10.012, 13.36], [1.209, 7.488, 10.641], [7.487, 4.775, 5.339], [0.604, 3.731, 7.896], [3.409, 4.463, 6.331], [5.507, 8.925, 7.174], [6.265, 3.812, 5.897], [9.75, 4.354, 11.86], [6.582, 8.406, 17.24], [0.049, 7.833, 8.194], [2.299, 9.53, 18.652], [2.859, 7.511, 6.793], [8.843, 8.515, 11.579], [9.984, 9.557, 6.193], [7.89, 0.412, 12.495], [9.77, 0.587, 6.685], [8.866, 3.623, 22.647], [1.873, 8.874, 22.654], [7.116, 10.287, 23.132], [3.616, 1.228, 24.661], [1.438, 4.628, 19.779], [3.469, 0.667, 19.301], [1.658, 2.939, 20.628], [5.368, 2.375, 24.235], [7.315, 7.698, 20.473], [5.234, 9.929, 18.911], [3.622, 8.919, 24.612], [0.164, 1.254, 17.637], [7.972, 5.263, 17.16], [1.869, 6.152, 22.844], [7.119, 6.478, 24.656], [2.336, 7.023, 18.579], [7.118, 5.037, 23.131], [1.869, 3.624, 22.65], [1.616, 1.561, 19.102], [5.371, 3.621, 22.648], [3.617, 10.287, 23.136], [5.118, 4.502, 18.828], [8.868, 8.872, 22.65], [2.628, 8.233, 16.885], [0.119, 6.478, 24.659], [5.366, 0.9, 22.847], [7.118, 1.229, 24.657], [9.183, 8.121, 18.549], [0.256, 8.679, 14.855], [2.766, 4.141, 17.45], [8.867, 2.375, 24.232], [3.619, 3.67, 24.606], [4.077, 7.381, 20.324], [1.87, 7.623, 24.236], [1.868, 0.902, 22.846], [0.117, 1.23, 24.659], [3.62, 6.476, 24.657], [1.997, 9.488, 15.351], [9.08, 0.332, 18.769], [3.724, 4.772, 21.039], [0.118, 10.289, 23.135], [3.618, 5.037, 23.131], [9.158, 8.73, 20.484], [3.819, 6.994, 15.982], [5.551, 3.634, 20.555], [3.272, 5.326, 19.129], [6.977, 4.876, 21.083], [9.539, 2.596, 16.911], [4.12, 1.775, 17.732], [5.369, 7.624, 24.232], [1.868, 2.375, 24.234], [0.117, 8.92, 24.61], [5.628, 8.638, 20.574], [3.574, 9.91, 20.979], [3.691, 2.208, 20.549], [8.868, 0.899, 22.844], [2.217, 8.301, 20.286], [5.366, 8.872, 22.648], [8.484, 9.283, 17.189], [7.31, 10.242, 21.032], [5.369, 6.149, 22.842], [7.068, 2.394, 19.869], [7.116, 8.92, 24.607], [10.158, 2.653, 20.511], [7.118, 3.671, 24.609], [10.268, 10.343, 21.053], [0.115, 3.671, 24.606], [0.118, 5.039, 23.132], [8.869, 7.624, 24.235], [8.869, 6.151, 22.845], [6.906, 0.314, 16.882], [8.664, 1.334, 20.503], [6.658, 2.971, 17.2], [4.932, 7.782, 10.858], [3.565, 0.485, 14.541], [3.928, 2.926, 15.388], [4.412, 9.703, 16.377], [9.333, 5.736, 15.721], [2.414, 5.258, 15.036], [0.322, 7.629, 20.652], [10.096, 10.275, 16.302], [2.773, 5.917, 12.064], [0.952, 7.275, 16.182], [8.822, 8.094, 15.492], [9.9, 1.937, 14.417], [5.962, 7.788, 14.772], [8.954, 5.399, 19.526], [0.894, 7.369, 13.368]]}, "structure_after_r2SCAN": {"cell_angstrom": [10.5, 10.5, 30.0], "elements": "O O O O O O Si O Si Si Si O O O O O Si Si Si O O O O O O Si Si Si O O O Si O O O O Si O O O O Si O O O O Si Si O O Si Si O O Si O O O O O Si Si Si Si O O O Si O O O Si O O Hf O O Hf Hf Hf O O O Hf O O O O Hf O O O Hf O O Hf O O O O Hf O Hf O O Hf O O O O O O Hf Hf Hf O Hf Hf O O O Hf Hf O Hf O O O Hf O Hf O O O O O O O O Hf Hf O O Hf Ba Ba Pb O O Pb Ba O O O O O Ba Ba Ba O", "tags": "0100011001001011101011011001110111101000011011110111000011000001101010102222111211211221221221212221112212222111221111111222111212112121212222111111111111111111", "positions_angstrom": [[2.609, 7.785, 8.376], [9.453, 5.912, 11.637], [5.663, 5.964, 8.593], [4.306, 8.141, 6.428], [8.296, 1.01, 6.265], [7.034, 6.836, 12.453], [9.274, 9.923, 12.04], [8.242, 5.737, 7.588], [5.286, 4.387, 8.527], [3.377, 2.63, 16.512], [10.488, 8.053, 6.542], [6.395, 3.799, 7.518], [5.408, 3.818, 10.031], [2.153, 3.563, 5.808], [9.162, 3.652, 13.061], [1.361, 9.796, 9.386], [2.42, 4.496, 11.479], [8.825, 5.439, 6.102], [1.274, 8.195, 9.201], [3.838, 4.085, 7.865], [4.392, 1.442, 9.906], [2.996, 8.577, 12.194], [0.274, 1.742, 6.098], [2.009, 1.836, 15.994], [5.561, 9.918, 12.952], [6.728, 1.001, 6.595], [0.624, 3.317, 6.342], [5.921, 9.621, 17.164], [7.678, 6.882, 9.89], [9.961, 0.35, 10.89], [6.477, 1.127, 8.223], [5.506, 0.427, 9.293], [1.077, 4.217, 12.367], [6.383, 10.359, 10.526], [5.857, 1.972, 11.993], [6.797, 8.0, 7.612], [0.781, 3.43, 9.458], [1.538, 8.068, 6.024], [9.853, 0.628, 8.292], [2.889, 5.972, 6.353], [6.051, 10.086, 6.171], [1.954, 7.416, 12.048], [1.215, 1.881, 9.669], [4.785, 4.361, 5.448], [3.547, 3.338, 11.777], [2.003, 4.394, 9.93], [4.788, 2.638, 10.973], [0.339, 0.524, 9.571], [9.567, 6.902, 5.804], [9.986, 3.725, 10.384], [6.442, 0.42, 12.11], [8.253, 6.978, 11.454], [9.976, 4.324, 5.772], [4.895, 9.647, 8.493], [7.15, 6.618, 8.405], [6.222, 2.207, 5.611], [10.313, 9.819, 13.24], [1.173, 7.422, 10.59], [7.487, 4.775, 5.339], [0.604, 3.731, 7.896], [3.409, 4.463, 6.331], [5.507, 8.925, 7.174], [6.265, 3.812, 5.897], [9.926, 4.389, 11.905], [6.863, 8.31, 17.279], [0.049, 7.833, 8.194], [2.472, 9.406, 18.464], [2.859, 7.511, 6.793], [8.856, 8.497, 11.445], [9.984, 9.557, 6.193], [8.014, 0.366, 12.514], [9.77, 0.587, 6.685], [9.018, 3.511, 22.402], [2.025, 8.762, 22.409], [7.269, 10.176, 22.888], [3.769, 1.116, 24.417], [1.621, 4.499, 19.513], [3.629, 0.546, 19.052], [1.819, 2.838, 20.377], [5.52, 2.263, 23.99], [7.498, 7.526, 20.234], [5.413, 9.889, 18.707], [3.774, 8.807, 24.368], [0.36, 1.37, 17.332], [7.989, 5.098, 16.558], [2.022, 6.04, 22.6], [7.271, 6.366, 24.412], [2.391, 6.91, 18.478], [7.27, 4.926, 22.886], [2.021, 3.512, 22.405], [1.79, 1.496, 18.776], [5.524, 3.509, 22.404], [3.77, 10.175, 22.891], [5.311, 4.378, 18.553], [9.02, 8.76, 22.406], [2.83, 8.06, 16.805], [0.272, 6.366, 24.414], [5.519, 0.788, 22.602], [7.271, 1.117, 24.412], [9.459, 8.256, 18.369], [0.411, 8.482, 14.786], [2.908, 4.003, 17.259], [9.02, 2.263, 23.988], [3.772, 3.558, 24.362], [4.277, 7.317, 20.046], [2.023, 7.511, 23.992], [2.021, 0.79, 22.601], [0.27, 1.118, 24.415], [3.772, 6.364, 24.413], [2.196, 9.295, 15.232], [9.232, 0.586, 18.346], [3.894, 4.687, 20.775], [0.271, 10.177, 22.89], [3.771, 4.926, 22.886], [9.366, 8.509, 20.337], [4.08, 6.696, 16.176], [5.676, 3.515, 20.304], [3.449, 5.248, 18.87], [7.108, 4.764, 20.834], [9.943, 2.865, 16.459], [4.274, 1.588, 17.406], [5.521, 7.512, 23.988], [2.021, 2.263, 23.99], [0.27, 8.808, 24.366], [5.848, 8.542, 20.328], [3.714, 9.823, 20.752], [3.845, 2.108, 20.27], [9.02, 0.787, 22.6], [2.388, 8.192, 20.125], [5.519, 8.76, 22.403], [8.718, 9.332, 16.971], [7.47, 10.122, 20.759], [5.521, 6.038, 22.598], [7.21, 2.298, 19.619], [7.268, 8.809, 24.362], [10.325, 2.543, 20.27], [7.271, 3.56, 24.364], [10.387, 10.212, 20.742], [0.268, 3.559, 24.361], [0.27, 4.927, 22.887], [9.021, 7.512, 23.991], [9.022, 6.039, 22.6], [7.021, 0.165, 16.592], [8.823, 1.232, 20.219], [6.73, 2.765, 16.893], [5.096, 7.927, 11.188], [3.808, 0.151, 14.481], [4.274, 3.049, 15.24], [4.615, 9.391, 16.238], [9.824, 5.0, 15.615], [2.717, 5.185, 14.857], [0.491, 7.427, 20.522], [10.334, 10.347, 16.049], [2.94, 5.977, 11.896], [1.218, 7.083, 16.024], [9.078, 8.011, 15.462], [10.574, 1.777, 14.039], [6.529, 6.802, 15.254], [8.899, 5.312, 19.276], [0.967, 7.17, 13.277]]}, "run_times": ["melt and quench of 2 cells with the learned potential PET-MAD, 64 runs (160 atoms): 2,989 to 5,808 s each on 4 vCPUs (AMD EPYC, Intel Xeon).", "r²SCAN relaxation, 128 runs (160 atoms): 133 to 1,210 s each on 16 vCPUs (AMD EPYC, Intel Xeon).", "HSE06 single point, 4 runs (160 atoms): 426 to 1,100 s each on 16 vCPUs (AMD EPYC, Intel Xeon)."]}